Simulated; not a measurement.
{"formula": "AlGeTe", "space_group": "R-3m", "property": "one free layer's structure and bands, and the energy to peel it off the crystal", "method": {"name": "r²SCAN+rVV10, with HSE06 for the gap that is marked so", "program": "dft", "known_error": "In our tests its exfoliation energies lay within the wide scatter of measurements for three crystals and 35% under the one measurement for a fourth, the gaps of 11 monolayers were on average a fifth narrower than tunnelling spectra give on a substrate (which itself narrows them), and the ionisation energies of three dichalcogenides were within 0.15 eV of the usual values on a substrate, so that with the narrow gaps their affinities came out 0.4 to 0.6 eV too large, while wide-gap BN's ionisation energy was 1.5 eV too small. Those tests were all without HSE06."}, "notes": ["The layer's other figures leave out spin–orbit coupling.", "The shortest contact between the crystal's layers is Te–Te.", "The layer was relaxed with about 14 Å of vacuum between its images, keeping its symmetry, and wasn't tested for distortions or unstable vibrations. Its cell is converged to about 0.3% by its stress, with any steps made between relaxations in fixed cells.", "The space group and the ground state are the bulk crystal's, as are the sizes of the errors in the later notes, though their warnings about the method hold for the layer too.", "The remaining notes are on the crystal's structure and ground state.", "Without spin–orbit coupling, a narrow gap in r²SCAN+rVV10 of a compound of Sb, Te, Hg or Tl can be too wide as well as too narrow."], "caution": "Some of these results are doubtful; see the notes after them.", "values": {"exfoliation_energy_meV_per_Å2": 14.9, "exfoliation_energy_meV_per_atom": 35, "layer_band_gap_eV": 1.45, "layer_gap_is_direct": true, "layer_valence_top_at": "Γ", "layer_conduction_bottom_at": "Γ", "layer_band_gap_hse06_eV": 1.8, "layer_band_gap_with_spin_orbit_eV": 1.35, "layer_ionisation_energy_eV": 5.01, "layer_electron_affinity_eV": 3.57, "layer_magnetic_order": "none", "layer_thickness_between_outermost_nuclei_Å": 8.25, "layer_strain_when_freed_percent": 0.0, "layer_spacing_in_the_crystal_Å": 11.84, "shortest_contact_between_layers_Å": 4.29}, "structure": {"free_layer": {"layer_group_in_its_standard_setting": "p-3m1", "cell": {"a": 4.055, "b": 4.055, "gamma": 120.0}, "columns": ["element", "x", "y", "height_Å"], "atoms": [["Al", 0.3333, 0.6667, -2.863], ["Al", 0.6667, 0.3333, 2.863], ["Ge", 0.3333, 0.6667, -0.412], ["Ge", 0.6667, 0.3333, 0.412], ["Te", 0.0, 0.0, -4.125], ["Te", 0.0, 0.0, 4.125]], "relaxed_in": "r²SCAN+rVV10"}, "bulk_crystal": {"cell": {"a": 4.055, "c": 35.526}, "sites": [["Al", "6c", 0, 0, 0.2472], ["Ge", "6c", 0, 0, 0.1782], ["Te", "6c", 0, 0, 0.3839]], "relaxed_in": "r²SCAN+rVV10", "starting_structure": "a calculated one, made by putting other elements into a structure from the Materials Project or the Crystallography Open Database and relaxing it with the learned potential PET-OMat"}}, "ground_state": {"method": "r²SCAN+rVV10", "program": "dft", "energy_above_hull_meV_per_atom": 0, "magnetic_order": "none"}, "notes_on_the_results": {"notes": ["Where the edges lie is less sure than the gap, since other valleys may come close.", "In HSE06, by the DFT code, at the same positions and without spin–orbit coupling, the layer's gap is 1.80 eV, direct or nearly so. The crystal's gap in HSE06 is 1.26 eV.", "In the DFT code's r²SCAN+rVV10, the layer's gap is 1.35 eV with spin–orbit coupling and 1.45 eV without."]}, "run_times": {"this_property": ["r²SCAN+rVV10 single point, 6 runs (6 atoms): from 5 s (25 k-points, cell with vacuum) to 15 s (256 k-points) on 4 vCPUs (AMD EPYC), summing to 56 s.", "r²SCAN+rVV10 single point (6 atoms, 256 k-points): 9 s on 16 vCPUs (AMD EPYC).", "r²SCAN+rVV10 relaxation in a fixed cell, 2 runs (6 atoms, 64 k-points, cell with vacuum): 9 s (4 steps) and 11 s (5 steps) on 4 vCPUs (AMD EPYC).", "r²SCAN+rVV10 single point with band energies, 4 runs (6 atoms, 36 k-points, cell with vacuum): from 6 s (bands at 9 k-points) to 11 s (bands at 32 k-points) on 4 vCPUs (AMD EPYC), summing to 35 s.", "HSE06 single point with band energies, 2 runs (6 atoms, bands at 2 k-points): 17 s (100 k-points) and 30 s (98 k-points, cell with vacuum) on 16 vCPUs (AMD EPYC).", "r²SCAN+rVV10+SOC single point with band energies (6 atoms, 25 k-points, bands at 9 k-points, cell with vacuum): 9 s on 16 vCPUs (AMD EPYC).", "Together these used 25 vCPU-minutes."]}}